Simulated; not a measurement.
{"formula": "NiRu2Al3", "space_group": "Cmmm", "property": "Bader charges", "method": {"name": "r²SCAN, with Bader's analysis of the density", "program": "our DFT code", "known_error": "In our tests on over 100 crystals, our DFT code's and VASP's mean charges of an element differed by 0.01 e in the median, and by about 0.3 e at most, in perchlorates, where our DFT code's match a calculation with all the electrons."}, "notes": ["A Bader charge is not an oxidation state: in a salt it's usually smaller, and in an alloy it also counts how the atoms share the space.", "Our own script averages the atoms' charges, and gives any maximum of the density on a bond between two like atoms of a non-metal or metalloid to those atoms.", "Electrons between the atoms, as in an electride, count as an atom's unless the density has a maximum there."], "values": {"mean_charges_e": {"Ni": -1.13, "Ru": -2.49, "Al": 2.03}, "mean_basin_volumes_Å3": {"Ni": 15.7, "Ru": 22.8, "Al": 5.1}}, "structure": {"cell": {"a": 4.105, "b": 12.364, "c": 3.023}, "sites": [["Ni", "2a", 0, 0, 0], ["Ru", "4i", 0, 0.3393, 0], ["Al", "2c", 0.5, 0, 0.5], ["Al", "4j", 0, 0.1682, 0.5]], "relaxed_in": "r²SCAN", "starting_structure": "a calculated one from the Alexandria database"}, "ground_state": {"method": "r²SCAN", "program": "our DFT code", "energy_above_hull_meV_per_atom": 0, "magnetic_order": "none"}, "run_times": {"this_property": ["Our DFT code, r²SCAN single point with Bader charges (6 atoms, 1,056 k-points): 26 s on 4 vCPUs (AMD EPYC)."]}}